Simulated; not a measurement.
{"formula": "Mn2P2O7", "space_group": "C2/m", "property": "the electronic and static permittivities, Born charges and optical vibrations at Γ", "method": {"name": "the dielectric response, starting from the crystal as relaxed in BLYP", "program": "our DFT code", "run_in": "BLYP", "as_run": ["Our DFT code calculated the response to a field and the vibrations at Γ by perturbation theory in BLYP, for the relaxed crystal, in its magnetic order."], "by_quantity": ["birefringence: BLYP, of the electrons alone, at long wavelengths; in size", "refractive index: BLYP, of the electrons alone, at long wavelengths"], "in_general": "Perturbation theory gives the electronic permittivity and, except in most magnets, the Born charges. Where it can't take the ground state's functional, another stands in. Harmonic vibrations give the ions' part. Against measurements, r²SCAN's electronic permittivity was typically 5% off (HSE06's 2%), at worst 31% high or 66% low, and the top frequency 3%. Across 120 crystals, r²SCAN's static permittivity was typically 4% off below 20, and 21% above. Our DFT code gives the electrons' response and force constants. A repeat uses VASP. Our own scripts take slopes where runs give only forces or Berry phases, impose symmetry and sum rules, find the modes, and apply Gonze and Lee's formulas."}, "notes": ["Our DFT code calculated the response to a field and the vibrations at Γ by perturbation theory in BLYP, for the relaxed crystal, in its magnetic order."], "structure": {"cell": {"a": 6.793, "b": 8.698, "c": 4.648, "beta": 103.73}, "sites": [["Mn", "4g", 0, 0.3103, 0], ["P", "4i", 0.2128, 0, 0.4071], ["O", "2c", 0, 0, 0.5], ["O", "4i", 0.3727, 0, 0.705], ["O", "8j", 0.2203, 0.147, 0.2246]], "relaxed_in": "BLYP", "starting_structure": "a calculated one from the Materials Project"}, "values": {"electronic_permittivity": 3.39, "static_permittivity": 15.9, "refractive_index": 1.842, "birefringence": 0.057, "lowest_optical_vibration_at_Γ_in_cm⁻¹": 74, "highest_vibration_at_Γ_without_the_longitudinal_shift_in_cm⁻¹": 1019, "highest_vibration_at_Γ_with_the_longitudinal_shift_in_cm⁻¹": 1128}, "notes_on_the_results": {"notes": ["Electronic permittivity ε∞, with the ions held: 3.46 along b, and from 3.25 to 3.46 in the plane of a and c, with a mean of 3.39. Well below the gap and above the vibrations, the mean gives a refractive index of 1.842, and the birefringence is 0.057.", "Born charges in e, as means over directions: Mn +2.59 (principal values +2.29, +2.74 and +2.74), P +4.02, O1 −2.16 (principal values −4.52, −1.03 and −0.94), O2 −1.89 (principal values −2.92, −1.57 and −1.18), O3 −1.82 (principal values −2.78, −1.57 and −1.10).", "Static permittivity, with the ions free and the cell held: 9.70 along b, and from 9.57 to 28.5 in the plane of a and c, with a mean of 15.9. Of the 12.5 that the ions add to the mean, 6.89 comes from the vibration at 80 cm⁻¹ (kinetic energy 52% Mn, 38% O and 10% P) and 1.31 from that at 224 cm⁻¹ (52% Mn and 41% O). The lowest vibration that adds 0.1 or more is at 74 cm⁻¹ (90% O), and adds 0.57. The polar vibrations' mean frequency, weighted by what each adds and taken over inverse squares, is 99 cm⁻¹.", "Optical vibrations at Γ, without the longitudinal shift, run from 74 to 1019 cm⁻¹, and number 30. The lowest one's kinetic energy is 90% O, and the highest one's 94% O. With the field that a long polar wave brings, the highest frequency in any direction is 1128 cm⁻¹, and that vibration's kinetic energy is 58% O and 42% P."]}, "run_times": {"this_calculation": ["Our DFT code, BLYP DFPT Γ-point phonons, permittivity and Born charges with their ground state (22 atoms, 63 k-points, 192-point k-mesh for the field's response in a reduced basis, spin-polarised): 8.0 min on 16 vCPUs (AMD EPYC)."]}}